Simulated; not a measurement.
{"series": "Core levels after a step on amorphous SiO₂ with 4.1 OH per nm²: first a precursor of Si binds at O–H and loses Cl as HCl; and in this step H₂O replaces the grafted group's Cl with OH, releasing HCl", "what_changes": "the rest of the precursor", "about": "These values are gathered from the members' own records, and the series may have further members that aren't given here. A pair of members is compared in the methods that have both. The methods disagree on it if two put it in opposite orders, each by more than any stated margin, and it's otherwise too close to tell if one is within that margin. Signs are counted likewise. A percentage is null where the mean size is within the margin. Agreement between methods doesn't show that they're right.", "quantities": [{"quantity": "Si 2p3/2 binding energy from the clean face's vacuum level, in eV", "methods_and_checks": ["Plane-wave PAW DFT in VASP 6.6.1, as the difference of total energies with and without a core hole, corrected on a surface for the hole's periodic images. Each functional takes the same structure, which r²SCAN+rVV10 in our DFT code relaxed, mostly from a learned potential's proposal. Each element's binding energies are tied to one measured line, so the functionals' agreement on their size shows little, and it's their changes between members that test them. The runs have a frozen core, and on our test molecules r²SCAN's 2p shifts of Al, Si, P and S were on average 6 to 7% larger than all-electron PySCF's, by up to 0.6 eV, and some metals' were off by as large a share or more. A small shift whose initial- and final-state parts nearly cancel can be off by a larger one. A member with unlike atoms of an element gives the sort that its note names. Unless the quantity names an element, that atom can be of another element from one member to the next, as the one that binds comes first. Outside metals each face has its own zero, its vacuum level, so a change of binding energy between faces includes that of their potentials, and spectra wouldn't show it as it stands. Members can differ in their site and coverage, and their own records have the known errors."], "members": [{"member": "Si(nPr)Cl₃", "note": "2p3/2 of Si in C3H8ClOSi, bonded to O, C and Cl, and to O of the surface; its sort is unchecked against measurements", "r²SCAN": 108.08, "HSE06": 108.14, "PBEsol": 107.89}, {"member": "SiCl₄", "note": "2p3/2 of Si in Cl2HOSi, bonded to O and 2 Cl, and to O of the surface; its sort is unchecked against measurements", "r²SCAN": 109.09, "HSE06": 109.16, "PBEsol": 108.84}, {"member": "SiHCl₃", "note": "2p3/2 of Si in ClH2OSi, bonded to H, O and Cl, and to O of the surface; its sort is unchecked against measurements", "r²SCAN": 108.55, "HSE06": 108.6, "PBEsol": 108.35}, {"member": "Si₂Cl₆", "note": "2p3/2 of Si in Cl4HOSi2, bonded to O, Cl and Si, and to O of the surface; its sort is unchecked against measurements", "r²SCAN": 108.06, "HSE06": 108.17, "PBEsol": 107.89}], "agreement": {"margin": 0.1, "all methods": {"on_each_member's_sign": {"agree": 4, "disagree": 0}, "on_each_pair's_order": {"agree": 5, "disagree": 0, "too_close_to_tell": 1}}, "HSE06 against r²SCAN": {"on_each_member's_sign": {"agree": 4, "disagree": 0}, "on_each_pair's_order": {"agree": 5, "disagree": 0, "too_close_to_tell": 1}, "mean_difference": 0.0725, "mean_absolute_difference_as_percent_of_the_mean_size": 0.1, "mean_absolute_difference_in_changes_between_members_as_percent_of_their_mean_size": 5.3}, "PBEsol against r²SCAN": {"on_each_member's_sign": {"agree": 4, "disagree": 0}, "on_each_pair's_order": {"agree": 5, "disagree": 0, "too_close_to_tell": 1}, "mean_difference": -0.203, "mean_absolute_difference_as_percent_of_the_mean_size": 0.2, "mean_absolute_difference_in_changes_between_members_as_percent_of_their_mean_size": 7.0}}}, {"quantity": "Cl 2p3/2 binding energy from the clean face's vacuum level, in eV", "methods_and_checks": ["Plane-wave PAW DFT in VASP 6.6.1, as the difference of total energies with and without a core hole, corrected on a surface for the hole's periodic images. Each functional takes the same structure, which r²SCAN+rVV10 in our DFT code relaxed, mostly from a learned potential's proposal. Each element's binding energies are tied to one measured line, so the functionals' agreement on their size shows little, and it's their changes between members that test them. The runs have a frozen core, and on our test molecules r²SCAN's 2p shifts of Al, Si, P and S were on average 6 to 7% larger than all-electron PySCF's, by up to 0.6 eV, and some metals' were off by as large a share or more. A small shift whose initial- and final-state parts nearly cancel can be off by a larger one. A member with unlike atoms of an element gives the sort that its note names. Unless the quantity names an element, that atom can be of another element from one member to the next, as the one that binds comes first. Outside metals each face has its own zero, its vacuum level, so a change of binding energy between faces includes that of their potentials, and spectra wouldn't show it as it stands. Members can differ in their site and coverage, and their own records have the known errors."], "members": [{"member": "Si(nPr)Cl₃", "note": "2p3/2 of Cl in C3H8ClOSi, bonded to Si; its sort is unchecked against measurements", "r²SCAN": 205.58, "HSE06": 205.57, "PBEsol": 205.52}, {"member": "SiCl₄", "note": "2p3/2 of Cl in Cl2HOSi, bonded to Si; its sort is unchecked against measurements", "r²SCAN": 205.92, "HSE06": 205.94, "PBEsol": 205.88}, {"member": "SiHCl₃", "note": "2p3/2 of Cl in ClH2OSi, bonded to Si; its sort is unchecked against measurements", "r²SCAN": 205.97, "HSE06": 205.97, "PBEsol": 205.93}, {"member": "Si₂Cl₆", "note": "2p3/2 of Cl in Cl4HOSi2, bonded to Si; its sort is unchecked against measurements", "r²SCAN": 205.76, "HSE06": 205.76, "PBEsol": 205.69}], "agreement": {"margin": 0.1, "all methods": {"on_each_member's_sign": {"agree": 4, "disagree": 0}, "on_each_pair's_order": {"agree": 5, "disagree": 0, "too_close_to_tell": 1}}, "HSE06 against r²SCAN": {"on_each_member's_sign": {"agree": 4, "disagree": 0}, "on_each_pair's_order": {"agree": 5, "disagree": 0, "too_close_to_tell": 1}, "mean_difference": 0.0025, "mean_absolute_difference_as_percent_of_the_mean_size": 0.0, "mean_absolute_difference_in_changes_between_members_as_percent_of_their_mean_size": 6.8}, "PBEsol against r²SCAN": {"on_each_member's_sign": {"agree": 4, "disagree": 0}, "on_each_pair's_order": {"agree": 5, "disagree": 0, "too_close_to_tell": 1}, "mean_difference": -0.0525, "mean_absolute_difference_as_percent_of_the_mean_size": 0.0, "mean_absolute_difference_in_changes_between_members_as_percent_of_their_mean_size": 8.3}}}, {"quantity": "O 1s binding energy from the clean face's vacuum level, in eV", "methods_and_checks": ["Plane-wave PAW DFT in VASP 6.6.1, as the difference of total energies with and without a core hole, corrected on a surface for the hole's periodic images. Each functional takes the same structure, which r²SCAN+rVV10 in our DFT code relaxed, mostly from a learned potential's proposal. Each element's binding energies are tied to one measured line, so the functionals' agreement on their size shows little, and it's their changes between members that test them. The runs have a frozen core, and on our test molecules r²SCAN's 2p shifts of Al, Si, P and S were on average 6 to 7% larger than all-electron PySCF's, by up to 0.6 eV, and some metals' were off by as large a share or more. A small shift whose initial- and final-state parts nearly cancel can be off by a larger one. A member with unlike atoms of an element gives the sort that its note names. Unless the quantity names an element, that atom can be of another element from one member to the next, as the one that binds comes first. Outside metals each face has its own zero, its vacuum level, so a change of binding energy between faces includes that of their potentials, and spectra wouldn't show it as it stands. Members can differ in their site and coverage, and their own records have the known errors."], "members": [{"member": "Si(nPr)Cl₃", "note": "1s of O in C3H8ClOSi, bonded to H and Si; its sort is unchecked against measurements", "r²SCAN": 538.2, "HSE06": 538.18, "PBEsol": 538.13}, {"member": "SiCl₄", "note": "1s of O in Cl2HOSi, bonded to H and Si; its sort is unchecked against measurements", "r²SCAN": 538.31, "HSE06": 538.3, "PBEsol": 538.25}, {"member": "SiHCl₃", "note": "1s of O in ClH2OSi, bonded to H and Si; its sort is unchecked against measurements", "r²SCAN": 538.26, "HSE06": 538.25, "PBEsol": 538.21}, {"member": "Si₂Cl₆", "note": "1s of O in Cl4HOSi2, bonded to H and Si; its sort is unchecked against measurements", "r²SCAN": 538.13, "HSE06": 538.11, "PBEsol": 538.05}], "agreement": {"margin": 0.1, "all methods": {"on_each_member's_sign": {"agree": 4, "disagree": 0}, "on_each_pair's_order": {"agree": 3, "disagree": 0, "too_close_to_tell": 3}}, "HSE06 against r²SCAN": {"on_each_member's_sign": {"agree": 4, "disagree": 0}, "on_each_pair's_order": {"agree": 3, "disagree": 0, "too_close_to_tell": 3}, "mean_difference": -0.015, "mean_absolute_difference_as_percent_of_the_mean_size": 0.0, "mean_absolute_difference_in_changes_between_members_as_percent_of_their_mean_size": null}, "PBEsol against r²SCAN": {"on_each_member's_sign": {"agree": 4, "disagree": 0}, "on_each_pair's_order": {"agree": 3, "disagree": 0, "too_close_to_tell": 3}, "mean_difference": -0.065, "mean_absolute_difference_as_percent_of_the_mean_size": 0.0, "mean_absolute_difference_in_changes_between_members_as_percent_of_their_mean_size": null}}}, {"quantity": "shift from the substrate's own line, of a surface atom that the species has changed, in eV", "methods_and_checks": ["Plane-wave PAW DFT in VASP 6.6.1, as the difference of total energies with and without a core hole, corrected on a surface for the hole's periodic images. Each functional takes the same structure, which r²SCAN+rVV10 in our DFT code relaxed, mostly from a learned potential's proposal. Each element's binding energies are tied to one measured line, so the functionals' agreement on their size shows little, and it's their changes between members that test them. The runs have a frozen core, and on our test molecules r²SCAN's 2p shifts of Al, Si, P and S were on average 6 to 7% larger than all-electron PySCF's, by up to 0.6 eV, and some metals' were off by as large a share or more. A small shift whose initial- and final-state parts nearly cancel can be off by a larger one. A member with unlike atoms of an element gives the sort that its note names. Unless the quantity names an element, that atom can be of another element from one member to the next, as the one that binds comes first. Outside metals each face has its own zero, its vacuum level, so a change of binding energy between faces includes that of their potentials, and spectra wouldn't show it as it stands. Members can differ in their site and coverage, and their own records have the known errors."], "members": [{"member": "Si(nPr)Cl₃", "note": "1s of surface O bonded to Si, and to Si of the species; its sort is unchecked against measurements", "r²SCAN": -0.13, "HSE06": -0.12, "PBEsol": -0.11}, {"member": "SiCl₄", "note": "1s of surface O bonded to Si, and to Si of the species; its sort is unchecked against measurements", "r²SCAN": 0.09, "HSE06": 0.12, "PBEsol": 0.11}, {"member": "SiHCl₃", "note": "1s of surface O bonded to Si, and to Si of the species; its sort is unchecked against measurements", "r²SCAN": 0.08, "HSE06": 0.1, "PBEsol": 0.1}, {"member": "Si₂Cl₆", "note": "1s of surface O bonded to Si, and to Si of the species; its sort is unchecked against measurements", "r²SCAN": -0.19, "HSE06": -0.17, "PBEsol": -0.18}], "agreement": {"margin": 0.1, "all methods": {"on_each_member's_sign": {"agree": 2, "disagree": 0, "too_close_to_tell": 2}, "on_each_pair's_order": {"agree": 4, "disagree": 0, "too_close_to_tell": 2}}, "HSE06 against r²SCAN": {"on_each_member's_sign": {"agree": 2, "disagree": 0, "too_close_to_tell": 2}, "on_each_pair's_order": {"agree": 4, "disagree": 0, "too_close_to_tell": 2}, "mean_difference": 0.02, "mean_absolute_difference_as_percent_of_the_mean_size": 16.3, "mean_absolute_difference_in_changes_between_members_as_percent_of_their_mean_size": 5.7}, "PBEsol against r²SCAN": {"on_each_member's_sign": {"agree": 2, "disagree": 0, "too_close_to_tell": 2}, "on_each_pair's_order": {"agree": 4, "disagree": 0, "too_close_to_tell": 2}, "mean_difference": 0.0175, "mean_absolute_difference_as_percent_of_the_mean_size": 14.3, "mean_absolute_difference_in_changes_between_members_as_percent_of_their_mean_size": 2.9}}}]}